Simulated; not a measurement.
{"formula": "La3Cu2Zn", "space_group": "Cmmm", "property": "Bader charges", "method": {"name": "r²SCAN, with Bader's analysis of the density", "program": "our DFT code", "known_error": "In our tests on over 100 crystals, our DFT code's and VASP's mean charges of an element differed by 0.01 e in the median, and by about 0.3 e at most, in perchlorates, where our DFT code's match a calculation with all the electrons."}, "notes": ["A Bader charge is not an oxidation state: in a salt it's usually smaller, and in an alloy it also counts how the atoms share the space.", "Our own script averages the atoms' charges, and gives any maximum of the density on a bond between two like atoms of a non-metal or metalloid to those atoms.", "Electrons between the atoms, as in an electride, count as an atom's unless the density has a maximum there."], "structure": {"cell": {"a": 5.202, "b": 15.533, "c": 3.703}, "sites": [["La", "2a", 0, 0, 0], ["La", "4i", 0, 0.3273, 0], ["Cu", "4j", 0, 0.1582, 0.5], ["Zn", "2c", 0.5, 0, 0.5]], "relaxed_in": "r²SCAN", "starting_structure": "a calculated one from the Alexandria database"}, "values": {"mean_charges_e": {"La": 1.18, "Cu": -1.24, "Zn": -1.06}, "mean_basin_volumes_Å3": {"La": 24.6, "Cu": 25.1, "Zn": 25.7}}, "ground_state": {"method": "r²SCAN", "program": "our DFT code", "energy_above_hull_meV_per_atom": 38, "magnetic_order": "none"}, "run_times": {"this_property": ["Our DFT code, r²SCAN single point with Bader charges (6 atoms, 560 k-points): 21 s on 4 vCPUs (AMD EPYC)."]}}